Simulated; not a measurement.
{"formula": "La3AuO6", "space_group": "P2/m", "property": "refractive index and optical absorption", "method": {"name": "r²SCAN by independent particles, moved to HSE06's gap, without excitons, local fields, phonons or spin–orbit coupling", "program": "dft", "known_error": "In our tests on 54 crystals with direct gaps over 1.2 eV, it missed the refractive index measured below the gap by 3% on average, while Abbe numbers were about a quarter too high, and absorption near the edge was often only half the measured."}, "notes": ["If p, d or f levels of Au form a band edge, spin–orbit coupling mixes them, which can brighten a weak or forbidden transition, though not one that parity forbids, and can shrink the spread between polarisations. r²SCAN misplaces the f levels of La, so the transitions from or to them are unreliable.", "If this gap lies between the filled and the empty d levels of Au, excitations within that shell can absorb light far below it.", "The onsets share the error of HSE06's gap. In our one test on a compound with trivalent Cu, Ag or Au, the mixed-valent AgO, HSE06's gap was a few tenths of an eV narrower than the measured one, though it often overstates other metals' gaps between d levels.", "Coordinates of k are in the reciprocal axes of the conventional cell.", "The remaining notes are on the crystal's structure and ground state.", "In our tests on compounds of Rh, Ir, Pd, Pt or Au with oxygen or a halogen, the gap in r²SCAN was typically 30 to 50% narrower than HSE06's, which may itself be too wide."], "values": {"refractive_index_at_long_wavelengths": 2.13, "electronic_permittivity": 4.56, "refractive_index_at_589_nm": 2.19, "refractive_index_at_589_nm_by_polarisation": {"at 43° from a": 2.04, "at 28° from c": 2.25, "along b": 2.29}, "birefringence_at_long_wavelengths": 0.216, "birefringence_at_589_nm": 0.25, "abbe_number": 27, "onset_of_direct_absorption_at_1_per_μm_eV": 3.77, "onset_above_band_gap_eV": 0.39, "onset_of_direct_absorption_at_10_per_μm_eV": 4.48, "direct_absorption_at_589_nm_per_μm": 0, "efficiency_of_an_ideal_solar_cell_0.5_μm_thick_by_direct_absorption_percent": 0.5}, "structure": {"cell": {"a": 3.993, "b": 5.75, "c": 6.978, "beta": 104.17}, "sites": [["La", "1a", 0, 0, 0], ["La", "2n", 0.3859, 0.5, 0.726], ["Au", "1c", 0, 0, 0.5], ["O", "2j", 0.5, 0.2536, 0], ["O", "4o", 0.1378, 0.2494, 0.3335]], "relaxed_in": "r²SCAN", "starting_structure": "a calculated one, made by putting other elements into a structure from the Materials Project or the Crystallography Open Database and relaxing it with the learned potential PET-OMat"}, "ground_state": {"method": "r²SCAN", "program": "dft", "energy_above_hull_meV_per_atom": 0, "magnetic_order": "none"}, "notes_on_the_results": {"notes": ["Every transition is moved up by 1.19 eV, which makes the least direct gap 3.38 eV, as in HSE06. That is also its band gap.", "The transition across r²SCAN's least direct gap, at the zone-boundary point k = (0, 0.5, 0.5), is forbidden or nearly so: its Kane energy 2|p|²/m is under 0.01 eV. The first transition at that point whose mean Kane energy is 1 eV or more lies 1.61 eV higher.", "Direct absorption that is under 1 per μm, but can still matter in a thick piece, begins at the least direct gap of 3.38 eV.", "Some polarisation reaches 1 per μm at 3.71 eV, and at 4.17 eV all of them do, a spread of 0.46 eV. The first polarisation lies along b and the last at 40° from c, 90° apart.", "Up to 10 eV, the mean ε₂, smoothed, has a peak of 6.1 at 6.9 eV.", "In hindsight, the test on AgO probably shows no error of HSE06's.", "The remaining notes are on the crystal's structure and ground state.", "The crystal's relaxation began in space group P-1 with 10 atoms in the primitive cell, and ended within 0.03 Å of the higher symmetry of space group P2/m."]}, "run_times": {"this_property": ["HSE06 single point with band energies (10 atoms, 72 k-points, bands at 4 k-points): 18 s on 16 vCPUs (AMD EPYC).", "r²SCAN single point with independent-particle optics, 2 runs (10 atoms, 108 k-points): 16 s (1 k-point for the optics, 52 empty bands) and 7.6 min (69 empty bands) on 4 vCPUs (AMD EPYC).", "Together these used 36 vCPU-minutes."]}}